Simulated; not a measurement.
{"formula": "Ti5NbRu6", "space_group": "Immm", "property": "Mössbauer parameters", "of": {"nucleus": "99Ru"}, "method": {"name": "r²SCAN", "program": "dft", "known_error": "In our tests its isomer shifts missed 11 measured ones by 0.06 mm/s on average, of a range of 1.9."}, "notes": ["The parameters are for atoms at rest. Velocities are for the γ ray of 89.4 keV. The coupling is eQVzz, for the excited level's tabulated quadrupole moment Q of +231 mb (Stone, IAEA, INDC(NDS)-0833, 2021). A site's number counts its element's sites in the structure's order.", "The isomer shift is against Ru metal, from the density at the nucleus by a straight line that is fitted to the measured shifts of 11 sites. Four of those are complex ions, which we calculated in salts of our own choice. We haven't compared this nucleus's calculated couplings with measured ones."], "values": {"sites": {"Ru1": {"isomer_shift_mm_per_s": 0.03, "quadrupole_coupling_mm_per_s": -0.04, "Vzz_1e21_V_per_m2": -0.53, "asymmetry": 0.39, "Vzz_axis": "along c"}, "Ru2": {"isomer_shift_mm_per_s": 0.02, "quadrupole_coupling_mm_per_s": 0.04, "Vzz_1e21_V_per_m2": 0.57, "asymmetry": 0.15, "Vzz_axis": "along its bonds to Nb and Ti"}}, "mean_isomer_shift_mm_per_s": 0.03}, "structure": {"cell": {"a": 4.358, "b": 6.164, "c": 13.073}, "sites": [["Ti", "2a", 0, 0, 0], ["Ti", "4i", 0, 0, 0.3318], ["Ti", "4j", 0.5, 0, 0.1671], ["Nb", "2d", 0.5, 0, 0.5], ["Ru", "4h", 0, 0.2528, 0.5], ["Ru", "8l", 0, 0.2487, 0.1674]], "relaxed_in": "r²SCAN", "starting_structure": "a calculated one from the Alexandria database"}, "ground_state": {"method": "r²SCAN", "program": "dft", "energy_above_hull_meV_per_atom": 3, "magnetic_order": "none"}, "notes_on_the_results": {"notes": ["At Ru1, a coarser mesh of k-points changes the quadrupole coupling by 0.01 mm/s.", "At Ru2, a coarser mesh of k-points changes the quadrupole coupling by 0.01 mm/s.", "By Löwdin's projections, Ru1's d orbitals hold 7.39 electrons, and dxy + dx²−y² − (dxz + dyz)/2 − dz² is −0.03, with z along the axis of Vzz; Ru2's d orbitals hold 7.41 electrons, and dxy + dx²−y² − (dxz + dyz)/2 − dz² is +0.03, with z along the axis of Vzz. These counts move charge from anions to cations, so they compare only between sites with like neighbours, and to about 0.03 electron. A positive imbalance makes Vzz more positive, but uneven p orbitals, which aren't counted, often outweigh it."]}, "run_times": {"this_property": ["r²SCAN single point with electric field gradients (12 atoms, 1,125 k-points): 17 s on 16 vCPUs (AMD EPYC).", "r²SCAN single point with electric field gradients (12 atoms, 480 k-points): 30 s on 4 vCPUs (AMD EPYC).", "r²SCAN single point (12 atoms, 480 k-points): 47 s on 4 vCPUs (AMD EPYC).", "Together these used 9.7 vCPU-minutes."]}}